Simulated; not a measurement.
{"step": "CH2CH* → CH2C* + H*", "face": "Al₃Ti(110)", "about": "Part of a network of reactions for the thermal atomic layer deposition of Al3Ti on itself. The slab was cut from the crystal at rev-vdW-DF2's lattice (a = 3.833, c = 8.610 Å), and is 8.1 Å thick, with its lowest 57% of atoms held and Al outermost. In rev-vdW-DF2 it had the lowest surface energy of 23 endings of 9 low-index faces that aren't polar, each in its smallest cell, at chemical potentials midway between those of the film's equilibria with its two neighbouring solids. In rev-vdW-DF2's tests of this slab with Cl, CO and an adatom, a finer k-mesh than the energies' moved an energy of adsorption by up to 0.03 eV (1.9%), a wider cell (where the site was the same) by 0.007 eV (0.5%), and more held layers by 0.07 eV (4.5%), where the percentages are of those energies' mean size.", "method": "Plane-wave PAW DFT in our DFT code. rev-vdW-DF2 made the structures and vibrations, from starts that learned potentials proposed, and r²SCAN+rVV10, optB88-vdW and RPBE are single points on those structures. optB88-vdW is close kin to rev-vdW-DF2, so their agreement shows little, and RPBE has no dispersion, so it binds large fragments too weakly. A star marks what is adsorbed. Each fragment is alone in its cell on a clean face, where a film that grows is crowded and rough. Energies are electronic, with no zero-point energy unless they say so. The slab is Al66Ti18, with its lowest 48 atoms held, in a cell of 1.40 nm² by 25 Å, with a dipole correction. Its k-mesh is 2×2 shifted for structures and 3×3 shifted for energies, which are extrapolated from a Gaussian smearing of 0.2 eV. Each energy had a search for lower electronic states. rev-vdW-DF2's also tested for a magnet, and the other methods have spin only where it found one. Wavenumbers are with the slab held still, so by the reduced mass the stretch of a bond to one of its atoms is too low, by up to about half where that atom is much the lighter. Reactants and products are each at their lowest found, and apart, from runs that aren't among those timed here. Atoms count as bonded within 1.22 times the sum of their covalent radii plus 0.1 Å, and hollows of different stacking aren't told apart.", "search": "The learned potential PET-MAD began 18 scans and 40 guesses with the bonds half made, and refined the lowest, which it also tried at 24 other places. Another learned potential climbed from 32 copies of the lowest tops. DFT tried 1 of the lowest paths, and a lower one may exist. Moves between sites and conformers are taken to be faster than the step. One calculator jumped between all these structures, which is the likely cause of any warning on its trajectory's energy.", "known_errors": ["Against 15 barriers of small molecules on Ru, Rh, Ir and NiAl, derived from measurements (three are those of functionals that match molecular beams, one of them RPBE), the mean absolute error was 0.41 eV (46% of the mean size) in rev-vdW-DF2, 0.50 (55%) in r²SCAN+rVV10, 0.35 (39%) in optB88-vdW and 0.16 (18%) in RPBE. On average rev-vdW-DF2 put the 7 from the gas 0.56 eV (77%) too low, the 5 splittings on the surface 0.29 eV (31%) too low and the 3 recombinations 0.28 eV (22%) too high. In rev-vdW-DF2, 29 differences between them of over 0.2 eV (0.87 on average) were 58% off, and 86% had the right sign. So rev-vdW-DF2 missed our pass mark (0.2 eV and 25%, with differences under 50% off and 85% right in sign). RPBE met it. Trends between faces are barely tested. No measured case had a halogen, a precursor or a large ligand, or was on Mo or a silicide.", "A random 162 steps were searched again on PET-MAD alone, about three times as hard and from another seed. In rev-vdW-DF2 its top was over 0.1 eV lower (about 14% of a typical barrier) in 24, and that much higher in 11. Only 10 of the lower ones were converged saddles that lead to the products, and those were at most 0.5 eV lower.", "As a test of the program alone, VASP made r²SCAN+rVV10 single points on the same structures for 1099 steps of smaller fragments without spin. Its barriers differed from our DFT code's by a mean 0.004 eV (0.6% of their mean size), and by at most 0.03."], "outcome": "The top is a saddle that was converged on DFT's forces, with a negative curvature along its mode. DFT relaxations from its two sides gave the structures before and after it. Those could stop at 0.05 eV/Å, so either may be a shelf and no true minimum.", "top_above_the_reactants_eV": {"rev-vdW-DF2": 0.45, "r²SCAN+rVV10": 0.5, "optB88-vdW": 0.44, "RPBE": 0.44, "range": "0.06 eV, 13% of their mean size (0.06 eV without RPBE)"}, "reaction_energy_eV": {"rev-vdW-DF2": 0.01, "r²SCAN+rVV10": 0.07, "optB88-vdW": -0.02, "RPBE": 0.11, "range": "0.13 eV, of values near zero (0.09 eV without RPBE)", "signs": "too near zero to tell"}, "rates": {"about": "By transition-state theory, at kT/h over the highest in free energy of the top and the two sides, with no tunnelling, diffusion or count of equivalent paths. Where two fragments meet, a constant is per site, and is to be multiplied by both coverages. The adsorbate's atoms vibrate harmonically on a rigid slab, with imaginary modes and those under 50 cm⁻¹ raised to that, which understates the entropy of what is loosely bound.", "°C": [200, 300, 400], "forward": {"rev-vdW-DF2_zero_point_change_to_the_top_eV": -0.15, "rev-vdW-DF2_prefactor_over_the_top_at_300_°C_per_s": "1.2e+13", "log10_rate_constant_per_s": {"rev-vdW-DF2": [9.8, 10.4, 10.9], "r²SCAN+rVV10": [9.3, 10.0, 10.5], "optB88-vdW": [9.9, 10.5, 11.0], "RPBE": [9.9, 10.5, 10.9], "range": [0.6, 0.5, 0.5], "range_without_RPBE": [0.6, 0.5, 0.5]}}, "backward": {"rev-vdW-DF2_zero_point_change_to_the_top_eV": -0.06, "rev-vdW-DF2_prefactor_over_the_top_at_300_°C_per_s": "1.1e+13", "log10_rate_constant_per_s": {"rev-vdW-DF2": [8.9, 9.7, 10.2], "r²SCAN+rVV10": [9.0, 9.8, 10.3], "optB88-vdW": [8.7, 9.5, 10.1], "RPBE": [10.0, 10.6, 11.0], "range": [1.3, 1.1, 0.9], "range_without_RPBE": [0.3, 0.3, 0.2]}}}, "in_rev-vdW-DF2": {"apart": {"CH2CH*": "C to 2 Al and 1 Ti; C to 1 Al and 1 Ti", "CH2C*": "C to 2 Al and 1 Ti; C to 1 Ti", "H*": "H to 2 Al and 1 Ti"}, "along_the_path": {"before": {"eV_against_the_top_on_the_structures_mesh": -0.4, "parting_C1–H2_Å": 1.15, "bonded": "C to 2 Al and 1 Ti; H to 1 Ti; C to 1 Al"}, "top": {"eV_against_the_top_on_the_structures_mesh": 0.0, "parting_C1–H2_Å": 1.73, "bonded": "C to 2 Al and 1 Ti; H to 1 Al and 1 Ti; C to 1 Al"}, "after": {"eV_against_the_top_on_the_structures_mesh": -0.13, "parting_C1–H2_Å": 2.33, "bonded": "C to 2 Al and 1 Ti; H to 2 Al and 1 Ti; C to 1 Al"}}, "at_the_top": {"bonds_to_the_slab_Å": {"C1–Al(s)": [2.0, 2.07], "C1–Ti(s)": [2.1], "H2–Ti(s)": [1.83], "H2–Al(s)": [1.87], "C3–Al(s)": [2.17]}, "own_bonds_Å": {"C1–C3": 1.41, "C3–H4": 1.1, "C3–H5": 1.1}, "bader_charge_e": -2.22, "bader_charges_e": {"C1": -1.37, "H2": -0.53, "C3": -0.36, "H4": 0.02, "H5": 0.02}, "work_function_eV": {"clean": 4.3, "with_it": 4.18}, "d_band_centre_of_the_bonded_atoms_when_clean_eV": 1.23, "largest_move_of_a_slab_atom_Å": 0.23, "wavenumbers_cm-1": "378i 176 257 327 358 418 556 631 824 1012 1231 1340 1428 2927 3019", "structure_Å": "C1 0.00 0.00 0.73; H2 0.58 1.62 0.54; C3 -0.75 -0.26 1.90; H4 -1.51 0.47 2.23; H5 -0.41 -0.95 2.68; Ti(s) -0.04 1.04 -1.09; Al(s) -1.57 -1.20 0.12; Al(s) 1.43 -1.21 0.05; Al(s) 1.29 3.26 -0.01"}}, "run_times": ["a search for a fragment's poses with the learned potential PET-MAD (89 atoms): 133 s on 16 vCPUs (Intel Xeon).", "a search for a step's saddles with the learned potential PET-MAD (89 atoms): 2,220 s on 16 vCPUs (Intel Xeon).", "rev-vdW-DF2 search for a saddle and its ends in our DFT code, with the learned potential PET-MAD choosing the steps (89 atoms): 343 s on 16 vCPUs (Intel Xeon).", "rev-vdW-DF2 relaxation of a slab in our DFT code (84 atoms): 22 s on 16 vCPUs (AMD EPYC).", "rev-vdW-DF2 single point on a slab in our DFT code, with a search for lower electronic states, 3 runs (84 to 89 atoms): 16 to 228 s each on 16 vCPUs (AMD EPYC).", "r²SCAN+rVV10 single point on a slab in our DFT code, with a search for lower electronic states, 2 runs (84 to 89 atoms): 87 to 98 s each on 16 vCPUs (AMD EPYC).", "optB88-vdW single point on a slab in our DFT code, with a search for lower electronic states, 2 runs (84 to 89 atoms): 23 to 41 s each on 16 vCPUs (AMD EPYC).", "RPBE single point on a slab in our DFT code, with a search for lower electronic states, 2 runs (84 to 89 atoms): 21 to 39 s each on 16 vCPUs (AMD EPYC).", "searches for saddles and their ends with a learned potential, and not DFT (89 atoms): 6 s on one shared H100.", "rev-vdW-DF2 force constants of an adsorbate by finite differences in our DFT code (89 atoms): 382 s on 16 vCPUs (AMD EPYC)."]}